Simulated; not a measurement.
{"material": "Ti₂AlC on 4H-SiC(0001)", "family": "contacts to silicon carbide", "design": {"semiconductor": "4H-SiC", "face": "(0001)", "contact": "Ti2AlC"}, "name": "Ti₂AlC on 4H-SiC(0001)", "semiconductor": "4H-SiC", "semiconductor_face": "(0001)", "contact": "Ti2AlC", "contact_structure": "MAX phase", "contact_space_group": "P6_3/mmc", "spin": "none, so any magnetic order is left out", "terminating_element": null, "segregated_element": null, "method": "Periodic cells of alternating semiconductor and contact, each with two interfaces and its own orientation of the contact, which takes the strain. The learned potential PET-MAD chose each cell's endings and arrangement. Our DFT code then relaxed all but the semiconductor's middle in r²SCAN (PAW, 480 eV). A barrier joins r²SCAN's Fermi level to the bulk's HSE06 band edges through the electrostatic potential in that middle, with spin–orbit coupling in the valence edge. It is the named face's, and the interface energy is the mean of that face's and the opposite one's. The interface energy is against the bulk semiconductor and the strained contact, whose strain energy is the learned potential's, at the chemical potentials given, which are in the middle of any range that is left free, and against the pure element for any added atoms. That with no reservoir has each cell at the potentials that favour it least, of those that the two crystals allow. A relaxation has settled once its forces are under 0.12 eV/Å and the next step promises under 0.03 eV, or once they are under 0.35 eV/Å and two steps have gained under 0.03 eV.", "check_against_measurements": {"summary": "This method failed its comparison with measurements on such contacts. Against 8 published barriers of cleanly laid or reacted contacts on bare 6H-SiC, it was 0.39 eV off (root mean square), and 0.18 eV too high on average. Seven more, on oxygen-covered 3C-SiC, were 0.71 eV too low. Over all 15, the difference between two contacts was 0.51 eV off, which is worse than the 0.41 eV of predicting none, and had the right sign in only 12 of 23 pairs that differ by 0.2 eV or more. Most compounds, and interface energies, are unchecked. The calculated gaps are 0.11 to 0.14 eV under the measured ones in Hara's thesis (Kyoto University). So these values are this method's, and aren't known to be a real contact's.", "properties": {}}, "notes": ["on this polar face the barrier is rough, as the potential's slope in the semiconductor's middle is followed in a straight line to the face", "every interface is clean and at 0 K; the search lets the outer 3 to 4 Å of each crystal mix, which for a reactive metal can take up most or all of the contact, as that may be only 11 Å thick", "the search is short and can miss the lowest arrangement, and the barriers have no image lowering or band bending", "the k-mesh is shifted to leave out the zone's centre, so states at a band's very edge aren't sampled; a negative barrier means that the Fermi level lies in the band, and its size is rough", "VASP supplied the band edges' small steps from the k-mesh to the true extrema, and the spin–orbit shift", "the search could add or remove outer atoms, so the element that meets the contact needn't be the one that usually ends this face"], "caution": "Some of these results are doubtful; see the notes after them.", "electron_barrier_eV": 1.03, "hole_barrier_eV": 2.11, "hse06_band_gap_eV": 3.14, "interface_energy_J_per_m2": -0.98, "interface_energy_with_no_reservoir_J_per_m2": 0.46, "values_are": "means over the cells", "cells_without_a_result": 0, "barrier_standard_error_eV": 0.27, "barrier_standard_error_is": "from the 0.27 eV by which such a contact's cells usually scatter", "chemical_potentials_against_the_elements_eV": {"Si": -0.36, "C": -0.36, "Ti": -0.74, "Al": -1.48}, "cells": [{"contact_face": "(0001)", "contact_strains_percent": [0.7, 0.7], "area_angstrom2": 24.6, "formula": "C39Al9Si27Ti24", "electron_barrier_eV": 1.03, "hole_barrier_eV": 2.11, "interface_energy_J_per_m2": -0.98, "rough_electron_barrier_at_the_opposite_face_eV": 0.43, "k_mesh": [6, 6, 1], "largest_force_eV_per_angstrom": 0.101, "relaxation_settled": true, "thickest_mixed_layer_angstrom": 0.0, "contact_atoms": 45, "contact_atoms_over_3.6_angstrom_from_the_semiconductors": 36, "structure_from_the_learned_potential": {"lattice_angstrom": [[0.0, 5.327, 0.0], [-4.614, -2.664, 0.0], [1.531, -0.891, 47.212]], "species": ["Ti", "Ti", "Ti", "C", "C", "C", "Ti", "Ti", "Ti", "C", "C", "C", "Si", "Si", "Si", "C", "C", "C", "Si", "Si", "Si", "C", "C", "C", "Si", "Si", "Si", "C", "C", "C", "Si", "Si", "Si", "C", "C", "C", "Si", "Si", "Si", "C", "C", "C", "Si", "Si", "Si", "C", "C", "C", "Si", "Si", "Si", "C", "C", "C", "Si", "Si", "Si", "C", "C", "C", "Si", "Si", "Si", "Ti", "Ti", "Ti", "C", "C", "C", "Ti", "Ti", "Ti", "Al", "Al", "Al", "Ti", "Ti", "Ti", "C", "C", "C", "Ti", "Ti", "Ti", "Al", "Al", "Al", "Ti", "Ti", "Ti", "C", "C", "C", "Ti", "Ti", "Ti", "Al", "Al", "Al"], "cartesian_positions_angstrom": [[-4.616, 2.66, -14.331], [-1.54, 2.66, -14.331], [-3.078, -0.004, -14.331], [-1.539, 4.436, -13.195], [-3.077, 1.772, -13.195], [-4.615, -0.892, -13.195], [-3.077, 3.548, -12.028], [-1.539, 0.885, -12.028], [-4.615, 0.885, -12.028], [-3.076, -0.002, -10.415], [-4.614, 2.662, -10.415], [-1.538, 2.662, -10.415], [-4.614, -0.89, -9.744], [-3.076, 1.773, -9.744], [-1.538, 4.437, -9.744], [-4.614, -0.89, -7.873], [-3.076, 1.774, -7.873], [-1.539, 4.437, -7.873], [-1.538, 0.886, -7.234], [-3.076, 3.55, -7.234], [-4.614, 0.886, -7.234], [-1.538, 0.888, -5.352], [-3.075, -1.777, -5.352], [-4.614, 0.886, -5.352], [-4.613, -0.889, -4.719], [-1.538, 4.439, -4.719], [-3.076, 1.775, -4.719], [-4.614, -0.888, -2.836], [-1.538, 4.44, -2.836], [-3.076, 1.776, -2.836], [-3.076, 0.0, -2.205], [0.0, 0.0, -2.205], [-1.538, 2.664, -2.205], [-3.076, 0.0, -0.312], [0.0, 0.0, -0.312], [-1.538, 2.664, -0.312], [-4.614, -0.888, 0.312], [-1.538, 4.44, 0.312], [-3.076, 1.776, 0.312], [-4.614, -0.888, 2.199], [-1.538, 4.44, 2.199], [-3.076, 1.776, 2.199], [-1.538, 0.888, 2.83], [-3.076, -1.776, 2.83], [-4.614, 0.888, 2.83], [-1.538, 0.889, 4.732], [-3.075, -1.775, 4.732], [-4.613, 0.89, 4.732], [-4.614, -0.887, 5.346], [-1.538, 4.44, 5.346], [-3.075, 1.777, 5.348], [-4.612, -0.887, 7.247], [-1.536, 4.44, 7.247], [-3.075, 1.777, 7.249], [-1.536, 2.665, 7.864], [-3.075, 0.001, 7.864], [-4.613, 2.665, 7.865], [-1.54, 2.664, 9.776], [-0.002, 5.328, 9.777], [-3.078, 0.001, 9.776], [-1.54, 4.44, 10.373], [-3.078, 1.776, 10.373], [-4.615, -0.888, 10.373], [-1.537, 2.665, 12.36], [-4.613, 2.665, 12.36], [-3.075, 0.002, 12.36], [-1.536, 0.888, 13.562], [-4.612, 0.888, 13.562], [-3.074, 3.552, 13.562], [-4.612, -0.888, 14.683], [-1.536, 4.44, 14.683], [-3.074, 1.776, 14.683], [-3.078, 0.002, 16.962], [-4.616, 2.665, 16.962], [-1.54, 2.665, 16.962], [-0.004, 1.774, 19.228], [-1.542, 4.438, 19.228], [-3.08, 1.774, 19.228], [-0.004, 3.55, 20.371], [-1.542, 0.886, 20.371], [-3.08, 3.55, 20.371], [-3.08, -0.002, 21.514], [-0.004, 5.326, 21.514], [-1.542, 2.662, 21.514], [-0.005, 1.775, 23.786], [-1.543, 4.439, 23.786], [-3.081, 1.775, 23.786], [-3.079, -0.005, 26.054], [-4.617, 2.659, 26.054], [-1.541, 2.659, 26.054], [-4.617, 0.882, 27.195], [-1.541, 0.882, 27.195], [-3.079, 3.546, 27.195], [-4.617, -0.893, 28.339], [-1.541, 4.434, 28.339], [-3.079, 1.77, 28.339], [-3.082, -0.003, 30.609], [-4.62, 2.66, 30.609], [-1.544, 2.66, 30.609]]}, "structure_relaxed_in_r2scan": {"lattice_angstrom": [[0.0, 5.327, 0.0], [-4.614, -2.664, 0.0], [1.535, -0.887, 47.213]], "species": ["Ti", "Ti", "Ti", "C", "C", "C", "Ti", "Ti", "Ti", "C", "C", "C", "Si", "Si", "Si", "C", "C", "C", "Si", "Si", "Si", "C", "C", "C", "Si", "Si", "Si", "C", "C", "C", "Si", "Si", "Si", "C", "C", "C", "Si", "Si", "Si", "C", "C", "C", "Si", "Si", "Si", "C", "C", "C", "Si", "Si", "Si", "C", "C", "C", "Si", "Si", "Si", "C", "C", "C", "Si", "Si", "Si", "Ti", "Ti", "Ti", "C", "C", "C", "Ti", "Ti", "Ti", "Al", "Al", "Al", "Ti", "Ti", "Ti", "C", "C", "C", "Ti", "Ti", "Ti", "Al", "Al", "Al", "Ti", "Ti", "Ti", "C", "C", "C", "Ti", "Ti", "Ti", "Al", "Al", "Al"], "cartesian_positions_angstrom": [[-4.615, 2.662, -14.327], [-1.539, 2.662, -14.327], [-3.077, -0.001, -14.327], [-1.538, 4.438, -13.2], [-3.076, 1.774, -13.2], [-4.614, -0.89, -13.2], [-3.075, 3.549, -12.043], [-1.537, 0.886, -12.043], [-4.613, 0.886, -12.043], [-3.076, -0.002, -10.41], [-4.614, 2.662, -10.411], [-1.538, 2.662, -10.411], [-4.614, -0.889, -9.76], [-3.076, 1.775, -9.76], [-1.539, 4.438, -9.76], [-4.613, -0.888, -7.875], [-3.076, 1.774, -7.875], [-1.539, 4.439, -7.875], [-1.538, 0.888, -7.24], [-3.076, 3.55, -7.24], [-4.615, 0.887, -7.24], [-1.538, 0.888, -5.35], [-3.076, -1.777, -5.35], [-4.615, 0.887, -5.35], [-4.614, -0.888, -4.721], [-1.539, 4.44, -4.721], [-3.077, 1.774, -4.721], [-4.614, -0.888, -2.836], [-1.538, 4.44, -2.836], [-3.076, 1.776, -2.836], [-3.076, 0.0, -2.205], [0.0, 0.0, -2.205], [-1.538, 2.664, -2.205], [-3.076, 0.0, -0.312], [0.0, 0.0, -0.312], [-1.538, 2.664, -0.312], [-4.614, -0.888, 0.312], [-1.538, 4.44, 0.312], [-3.076, 1.776, 0.312], [-4.614, -0.888, 2.199], [-1.538, 4.44, 2.199], [-3.076, 1.776, 2.199], [-1.538, 0.888, 2.83], [-3.076, -1.776, 2.83], [-4.614, 0.888, 2.83], [-1.538, 0.888, 4.722], [-3.076, -1.775, 4.722], [-4.613, 0.889, 4.722], [-4.614, -0.887, 5.345], [-1.538, 4.44, 5.344], [-3.075, 1.777, 5.344], [-4.615, -0.887, 7.232], [-1.538, 4.44, 7.232], [-3.077, 1.776, 7.232], [-1.539, 2.664, 7.86], [-3.076, -0.0, 7.86], [-4.614, 2.664, 7.86], [-1.539, 2.664, 9.749], [-0.001, 5.328, 9.749], [-3.077, 0.0, 9.749], [-1.539, 4.44, 10.386], [-3.077, 1.776, 10.386], [-4.615, -0.887, 10.386], [-1.538, 2.663, 12.402], [-4.613, 2.663, 12.402], [-3.076, -0.0, 12.402], [-1.537, 0.887, 13.603], [-4.613, 0.887, 13.603], [-3.075, 3.551, 13.603], [-4.615, -0.887, 14.714], [-1.54, 4.44, 14.714], [-3.078, 1.777, 14.714], [-3.081, 0.002, 16.99], [-4.619, 2.666, 16.99], [-1.543, 2.666, 16.99], [-0.001, 1.775, 19.252], [-1.539, 4.439, 19.252], [-3.077, 1.775, 19.252], [-0.001, 3.551, 20.396], [-1.539, 0.887, 20.396], [-3.077, 3.551, 20.396], [-3.077, -0.001, 21.538], [-0.001, 5.327, 21.538], [-1.539, 2.663, 21.538], [0.002, 1.772, 23.806], [-1.536, 4.436, 23.806], [-3.074, 1.772, 23.806], [-3.079, -0.001, 26.076], [-4.617, 2.662, 26.076], [-1.541, 2.662, 26.076], [-4.616, 0.886, 27.218], [-1.54, 0.886, 27.218], [-3.078, 3.55, 27.218], [-4.615, -0.89, 28.36], [-1.54, 4.438, 28.36], [-3.078, 1.774, 28.36], [-3.085, 0.002, 30.63], [-4.623, 2.666, 30.63], [-1.547, 2.666, 30.63]]}}], "notes_on_the_results": {"notes": ["a negative interface energy may mean that the two crystals gain by reacting, or may come from where a free chemical potential was put in its range. The barrier is that of the arrangements found, and another search could give a different one", "the search could add or remove atoms at the chemical potentials given, as if from a reservoir, and the interface energy includes what that gained; had the two crystals been their only source, with pure elements left over, the same cells would give 0.46 J/m², or less if those elements reacted in turn"]}, "run_times": ["structure search with the learned potential PET-MAD, 2 runs (99 to 231 atoms): 482 to 1,158 s each on 16 vCPUs (AMD EPYC).", "r²SCAN relaxation in our DFT code (99 atoms): 198 s on 16 vCPUs (AMD EPYC).", "r²SCAN single point in our DFT code (99 atoms): 273 s on 16 vCPUs (Intel Xeon)."]}